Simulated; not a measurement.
{"guest": "Ni", "face": "Pt(111)", "about": "Ni in place of Pt, from the face inwards. That bears on whether it gathers at the face of a growing film of Pt, or is buried in it.", "method": "Plane-wave PAW DFT in VASP 6.6.1, with its usual datasets at 450 eV. rev-vdW-DF2 made the structures, from the proposals of the learned potential PET-MAD. RPBE, BEEF-vdW and r²SCAN+rVV10 are single points on those, with all lengths scaled to each one's own lattice. The face is an ideal one, in a small cell with no other defect, and energies are electronic unless they say otherwise. The slab is Pt42, 11.4 Å thick with its lowest 14 atoms held, in a cell of 0.47 nm² by 24.9 Å. Its k-mesh is 3×3 for structures and 5×5 for energies, which are extrapolated from a Gaussian smearing of 0.2 eV, and have a dipole correction. The slab's runs have no spin, and each state was tested for a magnet from one start in rev-vdW-DF2. Against rev-vdW-DF2's, lengths are +1.0% in RPBE, +1.1% in BEEF-vdW, -0.4% in r²SCAN+rVV10. The guest is counted from ferromagnetic solid Ni, and the atom that it replaces from solid Pt.", "search": "One Pt atom was replaced in each of 3 of its planes. At each site, PET-MAD relaxed 32 starts up to 1.5 Å off the site, and DFT the lowest one or two that stayed within 2.4 Å of it and left the other atoms on theirs. Any structure in which whole planes of the film had slid was set aside, even if lower, since these values are for the unfaulted film. The guest may be lower between the atoms, on top of the face, or where a neighbour has filled the site, none of which is sought here, and nor is any barrier.", "known_errors": ["Our check against measurements, mostly quoted ones, had only lone atoms in pure metals, with no halogen and only two on a lattice site. It added the interstitials' zero-point energies. For the deepest H's energy against the enthalpy of solution in the bulk, in 14 cases (H), rev-vdW-DF2 was off by a mean 0.11 eV (24% of their mean size), and by 21% in the changes between them, which met our mark. The first figure is 42% in RPBE, 52% in BEEF-vdW and 23% in r²SCAN+rVV10. For the face's state against the deepest, beside the enthalpy of segregation, in 15 cases (C, S, Si and H), rev-vdW-DF2 was off by a mean 0.29 eV (23% of their mean size), and by 56% in the changes between them, which missed our mark. The first figure is 25% in RPBE, 25% in BEEF-vdW and 30% in r²SCAN+rVV10. Those on a lattice site were off by 0.70 eV (50%) and 0.75 eV (79%), against measurements that we had marked beforehand as weak.", "In random samples, the differences between a case's states and tops moved by a mean 0.01 eV (1% of their mean size) and at most 0.10 eV, in 174 cases, with two more k-points each way in rev-vdW-DF2. Lone atoms' formation energies then moved by a mean 0.01 eV (1% of their mean size) and at most 0.14 eV, in 171 cases. The Bader charges' grid wasn't tested.", "Our DFT code, a second code with its own datasets, differed on the energies between states and tops by a mean 0.02 eV (1% of their mean size) and at most 0.14 eV, in 122 cases, and in r²SCAN+rVV10 by a mean 0.02 eV (1% of their mean size) and at most 0.15 eV, in 122 cases. It didn't repeat the formation energies.", "On lattice sites, a larger slab moved those differences in rev-vdW-DF2 by a mean 0.11 eV (13% of their mean size) and at most 0.53 eV, in 18 cases, and the formation energies by a mean 0.09 eV (5% of their mean size) and at most 0.59 eV, in 20 cases.", "Between the atoms, a larger slab moved those differences in rev-vdW-DF2 by a mean 0.08 eV (4% of their mean size) and at most 0.37 eV, in 9 cases, and the formation energies by a mean 0.05 eV (4% of their mean size) and at most 0.20 eV, in 9 cases.", "With three times the starts, on the same potential, 1 of 119 states and 1 of 15 tops were new or over 0.05 eV lower."], "sites": [{"site_under_the_outermost_atoms_Å": 0.0, "the_guest_lies": "in the site", "formation_energy_eV": {"rev-vdW-DF2": 0.29, "RPBE": 0.27, "BEEF-vdW": 0.29, "r²SCAN+rVV10": 0.41, "range": "0.14 eV, 44% of their mean size", "signs": "agree"}, "energy_over_that_at_4.6_Å_eV": {"rev-vdW-DF2": 0.48, "RPBE": 0.53, "BEEF-vdW": 0.46, "r²SCAN+rVV10": 0.61, "range": "0.15 eV, 29% of their mean size", "signs": "agree"}, "in_rev-vdW-DF2": {"move_off_the_site_Å": 0.15, "height_over_the_clean_face's_outermost_atoms_Å": -0.15, "nearest_neighbours_Å": {"Pt": [2.66, 2.66, 2.66, 2.78, 2.78, 2.78, 2.78, 2.78, 2.78]}, "bader_charge_e": 0.36, "largest_move_of_a_film_atom_Å": 0.03, "it_and_its_neighbours_Å": "Ni 0.00 0.00 -0.15; Pt -1.57 0.30 -2.28; Pt 0.52 -1.51 -2.28; Pt 1.05 1.21 -2.28; Pt 0.52 2.72 -0.02; Pt -2.62 -0.91 -0.02; Pt 2.10 -1.82 -0.02; Pt 2.63 0.90 -0.02; Pt -2.10 1.83 -0.02; Pt -0.53 -2.73 -0.02"}}, {"site_under_the_outermost_atoms_Å": 2.3, "the_guest_lies": "in the site", "formation_energy_eV": {"rev-vdW-DF2": -0.22, "RPBE": -0.28, "BEEF-vdW": -0.2, "r²SCAN+rVV10": -0.21, "range": "0.08 eV, 35% of their mean size", "signs": "agree"}, "energy_over_that_at_4.6_Å_eV": {"rev-vdW-DF2": -0.03, "RPBE": -0.03, "BEEF-vdW": -0.03, "r²SCAN+rVV10": -0.02, "range": "0.01 eV, of values near zero", "signs": "too near zero to tell"}, "in_rev-vdW-DF2": {"move_off_the_site_Å": 0.04, "height_over_the_clean_face's_outermost_atoms_Å": -2.35, "nearest_neighbours_Å": {"Pt": [2.72, 2.72, 2.72, 2.76, 2.76, 2.76, 2.76, 2.76, 2.76, 2.76, 2.77, 2.77]}, "bader_charge_e": 0.42, "largest_move_of_a_film_atom_Å": 0.09, "it_and_its_neighbours_Å": "Ni 0.00 0.00 -2.35; Pt 0.52 -1.50 -4.56; Pt 1.04 1.20 -4.56; Pt -1.56 0.30 -4.56; Pt -1.04 -1.20 -0.09; Pt -0.51 1.50 -0.09; Pt 1.56 -0.30 -0.09; Pt 2.08 -1.82 -2.34; Pt 0.54 2.71 -2.34; Pt -2.61 -0.89 -2.34; Pt -2.08 1.82 -2.33; Pt 2.62 0.89 -2.33; Pt -0.54 -2.71 -2.33"}}, {"site_under_the_outermost_atoms_Å": 4.6, "the_guest_lies": "in the site", "formation_energy_eV": {"rev-vdW-DF2": -0.19, "RPBE": -0.25, "BEEF-vdW": -0.17, "r²SCAN+rVV10": -0.2, "range": "0.08 eV, 40% of their mean size", "signs": "agree"}, "in_rev-vdW-DF2": {"move_off_the_site_Å": 0.03, "height_over_the_clean_face's_outermost_atoms_Å": -4.61, "nearest_neighbours_Å": {"Pt": [2.73, 2.73, 2.73, 2.74, 2.74, 2.74, 2.76, 2.76, 2.76, 2.76, 2.77, 2.77]}, "bader_charge_e": 0.4, "largest_move_of_a_film_atom_Å": 0.08, "it_and_its_neighbours_Å": "Ni 0.00 0.00 -4.61; Pt 0.52 -1.50 -6.83; Pt -1.56 0.30 -6.83; Pt 1.04 1.20 -6.83; Pt -1.04 -1.20 -2.38; Pt -0.52 1.50 -2.38; Pt 1.56 -0.30 -2.38; Pt -0.53 -2.71 -4.60; Pt 2.61 0.90 -4.60; Pt -2.08 1.81 -4.60; Pt 0.53 2.71 -4.61; Pt -2.62 -0.90 -4.61; Pt 2.09 -1.82 -4.61"}}], "doubts": ["Some of these results are doubtful; see the notes after them."], "notes_on_the_results": {"doubts": ["The state at 2.3 Å is 0.03 eV lower with spin in rev-vdW-DF2, with a moment of 2.2 μB. Every method's energy includes that gain, and the structure wasn't relaxed with it.", "The state at 4.6 Å is 0.02 eV lower with spin in rev-vdW-DF2, with a moment of 2.3 μB. Every method's energy includes that gain, and the structure wasn't relaxed with it."]}, "run_times": ["rev-vdW-DF2 single points on a crystal at several volumes in VASP, 2 runs (1 atoms): 353 to 356 s each on 16 vCPUs (AMD EPYC, Intel Xeon).", "RPBE single points on a crystal at several volumes in VASP, 2 runs (1 atoms): 21 to 41 s each on 16 vCPUs (AMD EPYC).", "BEEF-vdW single points on a crystal at several volumes in VASP, 2 runs (1 atoms): 380 to 467 s each on 16 vCPUs (AMD EPYC).", "r²SCAN+rVV10 single points on a crystal at several volumes in VASP, 2 runs (1 atoms): 106 to 132 s each on 16 vCPUs (AMD EPYC).", "a search with the learned potential PET-MAD, 4 runs (42 atoms): 32 to 45 s each on 16 vCPUs (AMD EPYC).", "rev-vdW-DF2 relaxation of a slab in VASP, with the learned potential PET-MAD choosing the steps, 5 runs (42 atoms): 226 to 596 s each on 16 vCPUs (AMD EPYC, Intel Xeon).", "rev-vdW-DF2 single point on a slab in VASP, with Bader's charges by critic2, 4 runs (42 atoms): 383 to 655 s each on 16 vCPUs (AMD EPYC, Intel Xeon).", "RPBE, BEEF-vdW and r²SCAN+rVV10 single points on a slab in VASP, 4 runs (42 atoms): 2,593 to 3,542 s each on 16 vCPUs (AMD EPYC).", "rev-vdW-DF2 test for spin in VASP, 4 runs (42 atoms): 726 to 1,493 s each on 16 vCPUs (AMD EPYC, Intel Xeon)."]}